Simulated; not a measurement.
{"formula": "Na2LiPSe4", "space_group": "I-4", "property": "effective masses", "method": {"name": "r²SCAN+rVV10 without spin–orbit coupling or phonons, as the bare bands' conductivity masses, averaged over each edge's carriers at 300 K", "program": "The DFT code and BoltzTraP2 26.3.1", "known_error": "In our tests against HSE06 with spin–orbit coupling, r²SCAN's mean masses were 8% off for the electrons of 12 semiconductors and 13% off for the holes of nine, which were mostly too light."}, "notes": ["A carrier's mass is the harmonic mean over directions.", "The distance to the next band is the least at one k-point, among the states within 0.1 eV of the edge.", "Spin–orbit coupling splits a degenerate valence top, and can make the holes' density-of-states mass lighter.", "Coordinates of k are in the reciprocal axes of the conventional cell.", "The remaining notes are on the crystal's structure and ground state.", "The gap in r²SCAN+rVV10 is typically 20 to 30% too narrow, by our tests."], "structure": {"cell": {"a": 7.107, "c": 7.682}, "sites": [["Na", "2a", 0, 0, 0], ["Na", "2c", 0, 0.5, 0.25], ["Li", "2b", 0, 0, 0.5], ["P", "2d", 0, 0.5, 0.75], ["Se", "8g", 0.1641, 0.3001, 0.5895]], "relaxed_in": "r²SCAN+rVV10", "starting_structure": "a calculated one from the Alexandria database"}, "values": {"electron_mass_mₑ": 0.71, "electron_masses_by_direction_mₑ": {"in the ab plane": 0.77, "along c": 0.61}, "electron_density_of_states_mass_mₑ": 0.72, "effective_density_of_conduction_states_at_300_K_per_cm3": 1.5e+19, "conduction_bottom_at": "zone-boundary point k = (0, 0, 1)", "distance_to_the_next_conduction_band_eV": 2.02, "hole_mass_mₑ": 1.1, "hole_masses_by_direction_mₑ": {"in the ab plane": 1.5, "along c": 0.74}, "hole_density_of_states_mass_mₑ": 1.8, "effective_density_of_valence_states_at_300_K_per_cm3": 6.3e+19, "valence_top_at": "zone-boundary point k = (0, 0, 1)", "distance_to_the_next_valence_band_eV": 0.0}, "ground_state": {"method": "r²SCAN+rVV10", "program": "dft", "energy_above_hull_meV_per_atom": 21, "magnetic_order": "none"}, "notes_on_the_results": {"notes": ["Two bands meet at the valence top, to within 5 meV."]}, "run_times": {"this_property": ["r²SCAN+rVV10 single point with band energies (8 atoms, 4×4×4 k-mesh, bands at 42 k-points): 8 s on 4 vCPUs (AMD EPYC).", "r²SCAN+rVV10 single point with band energies, 4 runs (8 atoms, 4×4×4 k-mesh): from 6 s (bands at 104 k-points) to 22 s (bands at 320 k-points) on 16 vCPUs, summing to 53 s.", "BoltzTraP2, band interpolation and Boltzmann transport (8 atoms, 4 bands, 265 irreducible k-points): 6 s on 4 vCPUs (Intel Xeon).", "Together these used 15 vCPU-minutes."]}}